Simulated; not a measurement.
{"formula": "C6H12ClCuNO5", "space_group": "Cc", "property": "Bader charges", "method": {"name": "r²SCAN+rVV10, with Bader's analysis of the density", "program": "our DFT code", "known_error": "In our tests on over 100 crystals, our DFT code's and VASP's mean charges of an element differed by 0.01 e in the median, and by about 0.3 e at most, in perchlorates, where our DFT code's match a calculation with all the electrons."}, "notes": ["Sites are numbered by element in the order of the structure's list, and are given only where an element's atoms differ by 0.05 e or more.", "A Bader charge is not an oxidation state: in a salt it's usually smaller, and in an alloy it also counts how the atoms share the space.", "Our own script averages the atoms' charges, and gives any maximum of the density on a bond between two like atoms of a non-metal or metalloid to those atoms.", "The remaining notes are on the crystal's structure and ground state.", "r²SCAN binds monovalent Cu in oxides too weakly against divalent Cu and the metal, by about 0.1 eV for each Cu atom in our test against measurement. So it makes Cu₂O unstable against CuO and Cu, though the real one is stable. r²SCAN binds monovalent Cu in halides too weakly against divalent Cu and the metal, by 0.3 to 0.5 eV for each Cu atom in our tests against measurement. So it makes the real CuCl, CuBr and CuI unstable, and halides with less Cu too stable.", "Without a U, the gap in r²SCAN+rVV10 of a compound with moments on an open d shell can be several times too narrow.", "r²SCAN+rVV10 can choose the wrong magnetic order, or give one to a crystal that really has none."], "caution": "The crystal's structure or ground state is in some doubt; see the notes after the results.", "structure": {"cell": {"a": 7.863, "b": 19.814, "c": 5.994, "beta": 109.53}, "sites": [["N", "4a", 0.0002, 0.116, -0.0005], ["H", "4a", 0.0063, 0.0771, 0.1142], ["H", "4a", 0.0468, 0.2309, 0.5459], ["H", "4a", 0.1638, 0.2454, 0.9618], ["H", "4a", 0.1844, 0.0745, 0.5814], ["H", "4a", 0.2342, 0.1966, 0.3319], ["H", "4a", 0.2842, 0.0348, 0.0559], ["H", "4a", 0.3046, 0.2033, 0.8302], ["H", "4a", 0.3673, 0.3359, 0.7116], ["H", "4a", 0.3968, 0.0891, 0.9155], ["H", "4a", 0.4471, 0.0992, 0.5287], ["H", "4a", 0.4327, 0.1721, 0.2732], ["H", "4a", 0.4356, 0.2813, 0.5271], ["Cu", "4a", 0.3872, 0.4231, 0.1759], ["C", "4a", 0.177, 0.1998, 0.864], ["C", "4a", 0.186, 0.1372, 0.0174], ["C", "4a", 0.195, 0.3353, 0.3533], ["C", "4a", 0.2663, 0.0764, 0.9317], ["C", "4a", 0.2996, 0.1551, 0.2715], ["C", "4a", 0.3812, 0.3313, 0.5372], ["O", "4a", 0.0299, 0.1947, 0.6481], ["O", "4a", 0.0757, 0.2963, 0.3669], ["O", "4a", 0.1446, 0.0535, 0.706], ["O", "4a", 0.1686, 0.3789, 0.1867], ["O", "4a", 0.32, 0.0985, 0.4245], ["Cl", "4a", 0.2753, 0.4584, 0.8034]], "relaxed_in": "r²SCAN+rVV10", "starting_structure": "a measured one from the Crystallography Open Database"}, "values": {"mean_charges_e": {"N": -1.1, "H": 0.24, "Cu": 1.13, "C": 0.63, "O": -1.21, "Cl": -0.64}, "charges_of_unlike_sites_e": {"H1": 0.44, "H2": 0.63, "H3": 0.01, "H4": 0.65, "H5": 0.04, "H6": 0.09, "H7": 0.09, "H8": 0.1, "H9": 0.07, "H10": 0.64, "H11": 0.05, "H12": 0.09, "C1": 0.48, "C2": 0.34, "C3": 1.72, "C4": 0.44, "C5": 0.49, "C6": 0.3, "O1": -1.19, "O2": -1.29, "O3": -1.16, "O4": -1.22, "O5": -1.19}, "mean_basin_volumes_Å3": {"N": 9.5, "H": 4.4, "Cu": 10.4, "C": 6.5, "O": 15.0, "Cl": 30.6}}, "ground_state": {"method": "r²SCAN+rVV10", "program": "our DFT code", "energy_above_hull_meV_per_atom": 194, "magnetic_order": "ferromagnetic", "kind_of_order_is_decided_in_this_method": false}, "notes_on_the_results": {"notes": ["The remaining notes are on the crystal's structure and ground state.", "The magnetic order is undecided, since the lowest states are too close to rank with confidence."]}, "run_times": {"this_property": ["Our DFT code, r²SCAN+rVV10 single point with Bader charges (52 atoms, 96 k-points, spin-polarised): 2.0 min on 16 vCPUs (AMD EPYC)."]}}